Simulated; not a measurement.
{"formula": "AsSeI", "space_group": "P2_1/c", "property": "an insulator's band gap by Slater's half-occupation idea, a semilocal stand-in for GW", "method": {"name": "the DFT-1/2 method, starting from the crystal as relaxed in r²SCAN+rVV10", "program": "VASP 6.6.1; Quantum ESPRESSO 7.5 for the free atoms' tabulated potentials", "run_in": "PBEsol-1/2", "in_general": "Ferreira, Marques and Teles's method (2008) adds to PBEsol the change in an atom's potential on losing half an electron, cut off to give the widest gap. It is self-consistent, without spin–orbit coupling. Against Tran and Blaha's measured gaps (2017), ours average 0.3 eV too wide for 32 semiconductors (at worst 1.0), and too narrow for five wide-gap oxides (0.5), seven wide-gap halides (1.0), and copper(I) oxide and halides (0.9). Quantum ESPRESSO's atomic code gives that change in the potential, and VASP the levels. Our own scripts trim the change, add it to the PAW data, choose the shells and radii, and find the band edges.", "caveats": ["Its base functional and its rule for d shells were kept here partly because the alternatives overshot measured gaps further, and this crystal may have been among those compared."]}, "values": {"band_gap_in_PBEsol-1/2_in_eV": 2.14, "excess_of_the_least_direct_gap_over_the_band_gap_in_PBEsol-1/2_in_eV": 0.02}, "structure": {"cell": {"a": 8.903, "b": 4.097, "c": 13.001, "beta": 130.51}, "sites": [["As", "4e", 0.2207, 0.1269, 0.3616], ["Se", "4e", 0.0882, 0.5458, 0.1853], ["I", "4e", 0.3587, -0.0036, 0.0808]], "relaxed_in": "r²SCAN+rVV10", "starting_structure": "a measured one from the Crystallography Open Database"}, "notes_on_the_results": {"notes": ["Band gap in PBEsol-1/2, by VASP, on the structure that r²SCAN+rVV10 gave: 2.14 eV, indirect, from Γ to the zone-boundary point k = (0.5, 0, 0). The least direct gap is 2.16 eV, at the zone-boundary point k = (0.5, 0, 0). Here k is in the reciprocal axes of the conventional cell.", "In plain PBEsol, the valence top's projection on the atoms' orbitals is 46% Se p, 37% I p and 12% As p. Half an electron was taken from each of Se 4p and I 5p.", "The radii were scanned on a coarser k-mesh, where plain PBEsol gives a gap of 1.25 eV. Each shell was scanned with the other kept shells corrected. With Se 4p's potential cut off at 1.61, 1.89 and 2.21 Å, the gap is 2.05, 2.14 and 2.04 eV, against 1.40 without it, so 1.88 Å was taken, at the peak of a curve through those. With I 5p's potential cut off at 1.72, 2.01 and 2.35 Å, the gap is 2.06, 2.14 and 2.06 eV, against 1.65 without it, so 2.01 Å was taken.", "With the correction, the projection is 48% Se p and 36% I p at the valence top, and 63% As p and 16% I p at the conduction bottom.", "Band gap in r²SCAN+rVV10 itself, by our DFT code in the ground state: 1.58 eV, indirect, from Γ to the zone-boundary point k = (0.5, 0, 0)."]}, "run_times": {"this_calculation": ["VASP, PBEsol-1/2 ground state and band-edge search, with the coarser runs that choose the correction (12 atoms, 30 k-points): 8.4 min on 16 vCPUs (Intel Xeon)."]}}